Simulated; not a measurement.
{"formula": "Na2Hg2OsO6", "space_group": "C2/m", "property": "Bader charges", "method": {"name": "r²SCAN, with Bader's analysis of the density", "program": "our DFT code", "known_error": "In our tests on over 100 crystals, our DFT code's and VASP's mean charges of an element differed by 0.01 e in the median, and by about 0.3 e at most, in perchlorates, where our DFT code's match a calculation with all the electrons."}, "notes": ["Sites are numbered by element in the order of the structure's list, and are given only where an element's atoms differ by 0.05 e or more.", "A Bader charge is not an oxidation state: in a salt it's usually smaller, and in an alloy it also counts how the atoms share the space.", "Our own script averages the atoms' charges, and gives any maximum of the density on a bond between two like atoms of a non-metal or metalloid to those atoms.", "The values leave out spin–orbit coupling."], "structure": {"cell": {"a": 5.592, "b": 10.378, "c": 6.515, "beta": 111.37}, "sites": [["Na", "4g", 0, 0.3303, 0], ["Hg", "4h", 0, 0.1391, 0.5], ["Os", "2a", 0, 0, 0], ["O", "4i", 0.3328, 0, 0.1534], ["O", "8j", 0.0527, 0.147, 0.8187]], "relaxed_in": "r²SCAN", "starting_structure": "a calculated one from the Alexandria database"}, "values": {"mean_charges_e": {"Na": 0.88, "Hg": 0.85, "Os": 2.57, "O": -1.01}, "charges_of_unlike_sites_e": {"O1": -0.94, "O2": -1.04}, "mean_basin_volumes_Å3": {"Na": 8.0, "Hg": 27.5, "Os": 10.4, "O": 15.5}}, "ground_state": {"method": "r²SCAN", "program": "our DFT code", "energy_above_hull_meV_per_atom": 36, "magnetic_order": "none"}, "notes_on_the_results": {"notes": ["The remaining notes are on the crystal's structure and ground state.", "At its size, the gap in r²SCAN is typically 20 to 40% too narrow, by our tests, and can be under half the real one."]}, "run_times": {"this_property": ["Our DFT code, r²SCAN single point with Bader charges (11 atoms, 240 k-points): 31 s on 4 vCPUs (Intel Xeon)."]}}